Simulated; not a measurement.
{"formula": "Sr3Ca12Y", "space_group": "P4/mmm", "property": "electric field gradients and quadrupole couplings", "method": {"name": "r²SCAN", "program": "dft", "known_error": "In our tests on 74 crystals, none a known magnet or with a U, 83 quadrupole couplings lay typically 10% from the measured ones, but small ones can be far off, and in four salts with nearly degenerate d orbitals Fe's Mössbauer splittings were mostly 1.6 to 3 times too large."}, "notes": ["The gradients are for atoms at rest. Vzz is the tensor's principal value of largest size. A coupling is the size of eQVzz/h, for the isotope's tabulated quadrupole moment Q (Stone, IAEA, INDC(NDS)-0833, 2021). A site's number counts its element's sites in the structure's order.", "The gradients are those of the magnetic state, whose order, uneven filling of the orbitals or slight distortion can give a site a gradient or an asymmetry that the structure's symmetry forbids. Where it makes a site's atoms differ, the largest is given. An NQR line leaves out the hyperfine field of that order, which would split it.", "The remaining notes are on the crystal's structure and ground state.", "r²SCAN can give a metal moments that are too large, or that the real one lacks, and can choose the wrong order."], "caution": "Some of these results are doubtful; see the notes after them.", "structure": {"cell": {"a": 5.668, "c": 22.262}, "sites": [["Sr", "1a", 0, 0, 0], ["Sr", "2g", 0, 0, 0.2598], ["Ca", "1c", 0.5, 0.5, 0], ["Ca", "1d", 0.5, 0.5, 0.5], ["Ca", "2h", 0.5, 0.5, 0.2577], ["Ca", "4i", 0, 0.5, 0.1295], ["Ca", "4i", 0, 0.5, 0.387], ["Y", "1b", 0, 0, 0.5]], "relaxed_in": "r²SCAN", "starting_structure": "a calculated one from the Alexandria database"}, "values": {"sites": {"Sr1": {"Vzz_1e21_V_per_m2": 1.49, "asymmetry": 0.0, "isotope": "87Sr", "quadrupole_coupling_size_MHz": 11.0, "highest_NQR_line_MHz": 1.83}, "Sr2": {"Vzz_1e21_V_per_m2": 1.16, "asymmetry": 0.0, "isotope": "87Sr", "quadrupole_coupling_size_MHz": 8.55, "highest_NQR_line_MHz": 1.42}, "Ca1": {"Vzz_1e21_V_per_m2": -0.27, "asymmetry": 0.0, "Vzz_axis": "along c", "isotope": "43Ca", "quadrupole_coupling_size_MHz": 0.266, "highest_NQR_line_MHz": 0.057}, "Ca2": {"Vzz_1e21_V_per_m2": 1.61, "asymmetry": 0.0, "Vzz_axis": "along c", "isotope": "43Ca", "quadrupole_coupling_size_MHz": 1.59, "highest_NQR_line_MHz": 0.341}, "Ca3": {"Vzz_1e21_V_per_m2": -0.27, "asymmetry": 0.0, "Vzz_axis": "along c", "isotope": "43Ca", "quadrupole_coupling_size_MHz": 0.264, "highest_NQR_line_MHz": 0.057}, "Ca4": {"Vzz_1e21_V_per_m2": 0.91, "asymmetry": 0.04, "Vzz_axis": "at right angles to c", "isotope": "43Ca", "quadrupole_coupling_size_MHz": 0.896, "highest_NQR_line_MHz": 0.192}, "Ca5": {"Vzz_1e21_V_per_m2": 0.37, "asymmetry": 0.74, "Vzz_axis": "at right angles to c", "isotope": "43Ca", "quadrupole_coupling_size_MHz": 0.365, "highest_NQR_line_MHz": 0.074}, "Y": {"Vzz_1e21_V_per_m2": 0.53, "asymmetry": 0.0}}}, "ground_state": {"method": "r²SCAN", "program": "dft", "energy_above_hull_meV_per_atom": 40, "magnetic_order": "antiferromagnetic"}, "notes_on_the_results": {"notes": ["At Ca1, a coarser mesh of k-points changes the gradient by 13%.", "At Ca3, a coarser mesh of k-points changes the gradient by 11%.", "At Ca5, a coarser mesh of k-points changes the gradient by 8%.", "At Sr1, Sr2 and Y, a coarser mesh of k-points may change the gradient by up to a quarter, or by 0.04 × 10²¹ V/m² where it is small."]}, "run_times": {"this_property": ["r²SCAN single point with electric field gradients, 2 runs (32 atoms, spin-polarised): 13 min (49 k-points) and 22 min (100 k-points) on 16 vCPUs (AMD EPYC)."]}}